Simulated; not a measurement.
{"reaction": "ZnCl(NMe2) → ZnCl + NMe2", "what": "Loss of NMe2 from chloro(dimethylamido)zinc as a radical, in the gas", "ligands": {"NMe2": "dimethylamido"}, "about": "Each species is calculated as one uncharged molecule in vacuum, in its lowest form found, whatever its form in a real solid, liquid or vapour. Molecules are chosen to fill series, and some have never been made.", "series": ["Loss of NMe2 from MCl(NMe2) as a radical, in the gas", "Loss of X from ZnClX as a radical, in the gas", "Loss of NMe2 from Zn(NMe2)Z as a radical, in the gas"], "method": {"program": "The DFT code, in Gaussian basis sets, with all electrons and scalar relativity (X2C).", "structures": "Shapes, conformers and spins were searched with the learned potential OrbMol-v2. The lowest few of each spin were then relaxed in PBE0-D3(BJ), which also gave the harmonic vibrations. That used x2c-TZVPPall on C and H, and the energies' basis on other atoms.", "energies": "Single points on those structures, each with a search for lower electronic states, in x2c-TZVPPall (quadruple zeta from K on) with added diffuse functions, and with no counterpoise correction. Open shells are unrestricted, and so is a singlet where that lowers it. Each species has the spin that is lowest in ωB97M-V, which is the main method. ωB97M(2) is a double hybrid.", "CCSD(T)": "On restricted Hartree–Fock orbitals, in x2c-TZVPPall, plus MP2's change on going to x2c-QZVPPall with added diffuse functions. Hf to Hg instead have cc-pwCVTZ-PP and cc-pwCVQZ-PP, with core potentials. The valence is correlated, with any shells just under it, and the rest is frozen. It isn't extrapolated to a complete basis.", "thermal_terms": "An ideal gas at 1 bar, of rigid rotors with PBE0-D3(BJ)'s unscaled harmonic vibrations. The entropy of modes under about 100 cm⁻¹ is damped by Grimme's formula. Only one conformer counts, so entropies and free energies of floppy molecules are rough. All the methods share these terms, and the spin–orbit shift.", "charges_and_bond_orders": "Intrinsic charges and spin populations come from the DFT code's own form of intrinsic atomic orbitals, and bond orders are Wiberg–Mayer indices in similar orbitals.", "spin_orbit_coupling": "Only degenerate radicals' first-order lowering is counted, from their PBE0 orbitals, or for a free atom from the DFT code's built-in PBE atom."}, "check_against_measurements": "This reaction counts as unchecked, as the check had too few cases like it. On 36 measured main-group bond enthalpies (nearly all to H, halogens or alkyls, and none of them to Ga or In), ωB97M-V is off by a mean of 10 kJ/mol (3.1%), and passes the marks that were set beforehand.", "check_of_the_search": "Of 139 random reactions that were searched again, with 2.5 times the effort and other random starts, 0 of 263 species and 2 of 32 saddles came out over 4 kJ/mol lower. The largest fall in a barrier was 41 kJ/mol (13%). The reaction enthalpies moved by a mean of 0.1 kJ/mol (0.04%). That leaves out 1 whose repeat hadn't ended.", "products_less_reactants": {"enthalpy_at_298_K_kJ_per_mol": {"ωB97M-V": 275.1, "PBE0-D3(BJ)": 260.2, "r²SCAN-D4": 254.6, "ωB97M(2)": 285.7, "CCSD(T)": 297.4}, "agreement": "The 5 values agree on its sign. They span 43 kJ/mol, or 16% of ωB97M-V's.", "its_parts_kJ_per_mol": {"ωB97M-V electronic energy": 284.7, "spin–orbit shift": 0.0, "PBE0-D3(BJ) zero-point energy": -11.4, "heating to 298 K": 1.8}, "PBE0-D3(BJ)_entropy_at_298_K_J_per_mol_K": 164, "ωB97M-V_Gibbs_energy_at_1_bar_kJ_per_mol": {"298 K": 226, "500 K": 192, "700 K": 158}, "D3(BJ)_dispersion's_part_of_PBE0's_value_kJ_per_mol": 7.1}, "the_broken_bond_in_PBE0-D3(BJ)": {"ligand": "NMe2", "distances_Å": {"Zn–N": 1.789}, "bond_order": 0.54, "relaxed_force_constant_N_per_m": 330, "ligand's_intrinsic_charge_e": -0.65, "ligand's_Bader_charge_e": -0.5, "electronic_energy_to_part_the_unrelaxed_fragments_kJ_per_mol": 273, "their_relaxation_afterwards_kJ_per_mol": {"the rest": -3, "the ligand": -2}}, "ceilings_on_the_rate": {"method": "A rough ceiling, as no path was searched: the equilibrium constant, times the rate at which the two products would rejoin if every collision of hard spheres 5 Å across did so, and at most kT/h. A barrier to rejoining, a change of spin or the need to line up makes the real rate lower, perhaps by powers of ten. It's the forward rate alone, in the high-pressure limit, so a small molecule at a reactor's pressure can be far slower, and a surface far faster. The rates aren't checked against measurements, and an error of 10 kJ/mol changes one 8-fold at 300 °C. The methods share their entropies, whose error can be tenfold too, and isn't in the spread.", "200 °C": {"log10_of_the_rate_per_s": {"ωB97M-V": -11.8, "PBE0-D3(BJ)": -10.2, "r²SCAN-D4": -9.6, "ωB97M(2)": -13.0, "CCSD(T)": -14.3}, "spread_across_methods_in_powers_of_ten": 4.7, "in_ωB97M-V": {"set_by": "the products' parting", "ΔH_kJ_per_mol": 274, "log10_of_the_prefactor_of_exp(−ΔH/RT)_per_s": 18.4}}, "300 °C": {"log10_of_the_rate_per_s": {"ωB97M-V": -6.5, "PBE0-D3(BJ)": -5.2, "r²SCAN-D4": -4.7, "ωB97M(2)": -7.5, "CCSD(T)": -8.6}, "spread_across_methods_in_powers_of_ten": 3.9, "in_ωB97M-V": {"set_by": "the products' parting", "ΔH_kJ_per_mol": 273, "log10_of_the_prefactor_of_exp(−ΔH/RT)_per_s": 18.4}}, "400 °C": {"log10_of_the_rate_per_s": {"ωB97M-V": -2.8, "PBE0-D3(BJ)": -1.7, "r²SCAN-D4": -1.2, "ωB97M(2)": -3.6, "CCSD(T)": -4.5}, "spread_across_methods_in_powers_of_ten": 3.3, "in_ωB97M-V": {"set_by": "the products' parting", "ΔH_kJ_per_mol": 273, "log10_of_the_prefactor_of_exp(−ΔH/RT)_per_s": 18.3}}}, "species": [{"species": "ZnCl(NMe2)", "name": "chloro(dimethylamido)zinc", "formula": "C2H6ClNZn", "spin": "singlet", "starts_relaxed": {"by the learned potential": 24, "by DFT, until clearly higher": 1}, "in_PBE0-D3(BJ)": {"bonds_to_the_centre": [{"ligand": "Cl", "count": 1, "distances_Å": {"Zn–Cl": 2.073}, "bond_order": 0.49, "relaxed_force_constant_N_per_m": 261, "ligand's_intrinsic_charge_e": -0.68}, {"ligand": "NMe2", "count": 1, "distances_Å": {"Zn–N": 1.789}, "bond_order": 0.54, "relaxed_force_constant_N_per_m": 330, "ligand's_intrinsic_charge_e": -0.65}], "angles_degrees": {"Cl–Zn–N": [178]}, "centre's_charge_e": {"intrinsic": 1.34, "Bader": 1.08}, "dipole_moment_D": 2.12, "highest_filled_level_eV": -6.11, "orbital_gap_eV": 5.18, "zero_point_energy_kJ_per_mol": 216.4, "entropy_at_298_K_J_per_mol_K": 359, "strongest_harmonic_infrared_bands_[cm⁻¹,km/mol]": [[1019, 96], [1240, 66], [2963, 236], [2992, 114], [3099, 48]], "atoms_Å": "Zn 0.000 0.000 0.000; Cl -1.458 1.473 -0.031; C 2.401 -1.236 0.896; N 1.230 -1.297 0.061; C 1.257 -2.403 -0.860; H 2.511 -2.154 1.492; H 3.324 -1.120 0.308; H 2.350 -0.399 1.595; H 1.326 -3.362 -0.327; H 0.353 -2.436 -1.472; H 2.117 -2.351 -1.546"}}, {"species": "ZnCl", "name": "zinc monochloride", "formula": "ClZn", "spin": "doublet", "⟨S²⟩_in_ωB97M-V": 0.753, "starts_relaxed": {"by the learned potential": 8, "by DFT, until clearly higher": 1}, "in_PBE0-D3(BJ)": {"bonds_to_the_centre": [{"ligand": "Cl", "count": 1, "distances_Å": {"Zn–Cl": 2.141}, "bond_order": 0.5, "relaxed_force_constant_N_per_m": 191, "ligand's_intrinsic_charge_e": -0.76}], "centre's_charge_e": {"intrinsic": 0.76, "Bader": 0.58}, "centre's_intrinsic_spin_population": 0.76, "dipole_moment_D": 2.68, "highest_filled_level_eV": -6.67, "orbital_gap_eV": 3.07, "zero_point_energy_kJ_per_mol": 2.2, "entropy_at_298_K_J_per_mol_K": 244, "strongest_harmonic_infrared_bands_[cm⁻¹,km/mol]": [[376, 42]], "atoms_Å": "Zn 0.000 0.000 0.000; Cl 0.016 0.738 2.009"}}, {"species": "NMe2", "name": "dimethylaminyl radical", "formula": "C2H6N", "smiles": "C[N]C", "spin": "doublet", "⟨S²⟩_in_ωB97M-V": 0.754}], "run_times": ["search over shapes, conformers and spins, with the learned potential OrbMol-v2, 3 runs (2 to 11 atoms): 11 to 38 s each on 4 vCPUs (AMD EPYC).", "PBE0-D3(BJ) relaxations and vibrations, in the DFT code, 3 runs (2 to 11 atoms): 14 to 129 s each on 4 vCPUs (AMD EPYC).", "single points in four functionals, with PBE0's charges and bond orders, in the DFT code, 3 runs (2 to 11 atoms): 10 to 94 s each on 4 vCPUs (AMD EPYC).", "CCSD(T) in a triple-zeta basis, and MP2 in a quadruple-zeta one, in the DFT code (11 atoms): 59 s on 16 vCPUs (AMD EPYC).", "CCSD(T) in a triple-zeta basis, and MP2 in a quadruple-zeta one, in the DFT code (2 atoms): 9 s on 4 vCPUs (AMD EPYC).", "CCSD(T) in a triple-zeta basis, and MP2 in a quadruple-zeta one, in the DFT code (9 atoms): 28 s on 8 vCPUs (AMD EPYC).", "PBE0-D3(BJ) single points of the two unrelaxed fragments, in the DFT code (2 atoms): 8 s on 4 vCPUs (AMD EPYC)."]}